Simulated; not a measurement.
{"formula": "MnRh4ZnGa2", "space_group": "P4/mmm", "property": "orbital make-up of the electronic states", "method": {"name": "r²SCAN, with Löwdin's projections of the states", "program": "our DFT code", "known_error": "In our tests on 61 crystals, our DFT code and VASP agreed within 0.05 eV on a centre and 1 point on a share nine times in ten, but another choice of orbitals often changes a share by 10 to 60% of itself, and typically moves a centre by 0.1 eV, or by 0.3 for an early metal's d and 0.7 for a metal's p."}, "notes": ["Our DFT code projects the states on free atoms' orbitals, made orthogonal by Löwdin's method, and our own script averages over energy, so counts and shares are approximate.", "A shell's centre is the mean energy of the middle 80% of its filled states, over all its element's atoms, and its marks are the means around their 10% and 90% points. Its count includes its share of the bonds, so a formally empty shell has one too.", "In our tests against measurement (in arXiv:1505.05245 and arXiv:2007.11150), r²SCAN put the d states of Zn and Cd 1.6 to 3.2 eV too high.", "Energies are from the Fermi level, and states are counted down to −12 eV, or −17 for Zn 3d, Ga 4s and Ga 4p. A shell may have gaps between its marks, so its centre is a mean and needn't be a level. Weight in a distant band can pull a mark far out, and the centre too.", "Densities of states are of both spins, and are converged to about 5%, except beside narrow peaks and in dips. Those at the Fermi level are averaged over about 0.1 eV, so beside a steep edge they take in its tail.", "The rest of the states lies in shells that aren't named, such as most elements' outer s, or in no orbital, as between the atoms. Most metals' empty p shells aren't projected on, so their neighbours' counts and shares take in part of that weight.", "The remaining notes are on the crystal's structure and ground state.", "r²SCAN can give a metal moments that are too large, or that the real one lacks, and can choose the wrong order."], "values": {"filled_shells": {"Mn 3d": {"electrons_per_atom": 5.5, "centre_eV": -2.9, "lower_mark_eV": -4.7, "upper_mark_eV": -1.0}, "Rh 4d": {"electrons_per_atom": 8.5, "centre_eV": -2.59, "lower_mark_eV": -5.0, "upper_mark_eV": -1.0}, "Zn 3d": {"electrons_per_atom": 10.0, "centre_eV": -7.18, "lower_mark_eV": -7.4, "upper_mark_eV": -6.2}, "Ga 4s": {"electrons_per_atom": 1.2, "centre_eV": -7.4, "lower_mark_eV": -9.0, "upper_mark_eV": -2.8}, "Ga 4p": {"electrons_per_atom": 2.3, "centre_eV": -3.95, "lower_mark_eV": -6.6, "upper_mark_eV": -1.3}}, "states_at_the_fermi_level_per_eV_per_atom": 0.38, "mean_states_per_eV_per_atom_in_ranges_from_the_fermi_level": {"−1.5 to 0 eV": 0.84, "−0.3 to 0 eV": 0.46, "0 to 0.3 eV": 0.31, "0 to 1.5 eV": 0.35}, "shares_at_the_fermi_level_percent": {"Rh 4d": 72, "Mn 3d": 11, "Ga 4p": 8, "Ga 4s": 2, "the rest": 6}, "states_at_the_fermi_level_per_eV_per_atom_of_its_element": {"Mn 3d": 0.33, "Rh 4d": 0.55, "Zn 3d": 0.012, "Ga 4s": 0.029, "Ga 4p": 0.13}}, "structure": {"cell": {"a": 4.241, "c": 6.003}, "sites": [["Mn", "1a", 0, 0, 0], ["Rh", "4i", 0, 0.5, 0.2521], ["Zn", "1d", 0.5, 0.5, 0.5], ["Ga", "1b", 0, 0, 0.5], ["Ga", "1c", 0.5, 0.5, 0]], "relaxed_in": "r²SCAN", "starting_structure": "a calculated one from the Open Quantum Materials Database"}, "ground_state": {"method": "r²SCAN", "program": "our DFT code", "energy_above_hull_meV_per_atom": 0, "magnetic_order": "antiferromagnetic"}, "notes_on_the_results": {"notes": ["Within 1.5 eV of the Fermi level the density of states, per eV and atom and averaged over about 0.1 eV, is highest (1.69) at the lower end of that range. Within 1.5 eV of the Fermi level it is lowest (0.19) at +0.60 eV."]}, "run_times": {"this_property": ["Our DFT code, r²SCAN single point with density of states (16 atoms, 225 k-points, 1,600-point k-mesh for the density of states, spin-polarised): 61 s on 16 vCPUs (AMD EPYC)."]}}